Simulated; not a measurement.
{"formula": "Zn2(PO4)F", "space_group": "C2/c", "property": "orbital make-up of the electronic states", "method": {"name": "r²SCAN, with Löwdin's projections of the states", "program": "our DFT code", "known_error": "In our tests on 61 crystals, our DFT code and VASP agreed within 0.05 eV on a centre and 1 point on a share nine times in ten, but another choice of orbitals often changes a share by 10 to 60% of itself, and typically moves a centre by 0.1 eV, or by 0.3 for an early metal's d and 0.7 for a metal's p."}, "notes": ["Our DFT code projects the states on free atoms' orbitals, made orthogonal by Löwdin's method, and our own script averages over energy, so counts and shares are approximate.", "A shell's centre is the mean energy of the middle 80% of its filled states, over all its element's atoms, and its marks are the means around their 10% and 90% points. Its count includes its share of the bonds, so a formally empty shell has one too.", "What a shell has below the lowest energy that is counted, as in the 2s bands of N, O and F, is left out, so its count can be short.", "In our tests against measurement (in arXiv:1505.05245 and arXiv:2007.11150), r²SCAN put the d states of Zn and Cd 1.6 to 3.2 eV too high.", "Energies are from the valence-band top, and states are counted down to −12 eV, or −17 for Zn 3d. A shell may have gaps between its marks, so its centre is a mean and needn't be a level. Weight in a distant band can pull a mark far out, and the centre too.", "The shares of the highest filled and the lowest empty state are means over any states that are degenerate with them. Those within 0.3 eV can differ, since a flatter band nearby can outweigh that state.", "The remaining notes are on the crystal's structure and ground state.", "The gap in r²SCAN is typically 20 to 30% too narrow, by our tests."], "caution": "Some of these results are doubtful; see the notes after them.", "structure": {"cell": {"a": 12.875, "b": 6.373, "c": 9.709, "beta": 118.26}, "sites": [["Zn", "8f", 0.0594, 0.2244, 0.0056], ["Zn", "8f", 0.1579, 0.394, 0.3592], ["P", "8f", 0.1742, 0.0986, 0.8066], ["O", "8f", 0.0792, 0.0437, 0.6401], ["O", "8f", 0.1321, 0.2898, 0.8649], ["O", "8f", 0.1925, 0.0834, 0.4201], ["O", "8f", 0.2094, 0.3489, 0.1946], ["F", "8f", 0.0174, 0.3892, 0.3956]], "relaxed_in": "r²SCAN", "starting_structure": "a guess, made by putting other elements into another crystal's structure, and relaxing or resizing it with learned potentials"}, "values": {"filled_shells": {"Zn 3d": {"electrons_per_atom": 10.0, "centre_eV": -4.01, "lower_mark_eV": -5.4, "upper_mark_eV": -2.1}, "P 3p": {"electrons_per_atom": 1.0, "centre_eV": -5.48, "lower_mark_eV": -6.9, "upper_mark_eV": -2.5}, "O 2p": {"electrons_per_atom": 5.2, "centre_eV": -3.31, "lower_mark_eV": -7.0, "upper_mark_eV": -0.7}, "F 2p": {"electrons_per_atom": 5.8, "centre_eV": -3.3, "lower_mark_eV": -5.7, "upper_mark_eV": -1.6}}, "shares_within_0.3_eV_of_the_valence_band_top_percent": {"O 2p": 77, "Zn 3d": 18, "F 2p": 3, "the rest": 1}, "shares_within_0.3_eV_of_the_conduction_band_bottom_percent": {"O 2p": 2, "the rest": 97}, "shares_of_the_highest_filled_state_percent": {"O 2p": 77, "Zn 3d": 19, "F 2p": 3, "the rest": 1}, "shares_of_the_lowest_empty_state_percent": {"the rest": 99}}, "ground_state": {"method": "r²SCAN", "program": "our DFT code", "energy_above_hull_meV_per_atom": 0, "magnetic_order": "none"}, "notes_on_the_results": {"notes": ["The rest of the states lies in shells that aren't named, such as most elements' outer s, or in no orbital, as between the atoms. At the conduction-band bottom it is so large that the named shells are a poor description. Most metals' empty p shells aren't projected on, so their neighbours' counts and shares take in part of that weight."]}, "run_times": {"this_property": ["Our DFT code, r²SCAN single point with density of states (32 atoms, 5×5×5 k-mesh, 11×11×11 k-mesh for the density of states): 1.8 min on 16 vCPUs (AMD EPYC)."]}}